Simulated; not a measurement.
{"formula": "AgMg2AlSe4", "space_group": "I-42m", "property": "barrier to an ion's migration", "of": {"ion": "Ag", "charge": 1, "mechanism": "interstitial", "path": "the easiest"}, "method": {"name": "HSE06 in a supercell, on paths from nudged elastic bands in the learned potential PET-MAD", "program": "The DFT code, with UPET 0.3.1 and ASE 3.30 for the paths", "known_error": "In our tests on 21 barriers of charged defects in insulators, nearly all of them vacancies, HSE06 missed the measured one by 0.16 eV on average and was too low in 17, where r²SCAN missed by 0.13 eV."}, "notes": ["The barrier is the least energy, above the lowest form of one isolated interstitial, at which the hops that were found join into an endless path. The energy to make the interstitial, its binding to other defects, and zero-point motion are left out.", "The supercell has 64 atoms and repeats every 11.9 Å, with the crystal's lattice held. The interstitial is made by adding Ag⁺, against a uniform background charge, so no polaron goes with it. The lattice is r²SCAN+rVV10's, and HSE06's own could give another barrier. Nothing is added to HSE06 for the dispersion forces that the ground state's method has. The potential has no notion of charge, so its own energies may be those of another charge.", "The potential's own figures, the hops' lengths, the neighbours at the saddle and the size corrections come from structures that the learned potential PET-MAD relaxed and DFT didn't. The potential was trained on r²SCAN, and has no notion of charge.", "Each energy has its own size correction, for the strain between the defect and its periodic copies, which the potential finds in a cell of 320 atoms.", "HSE06 samples the supercell's whole zone with one special k-point.", "The search follows a limited number of forms and hops, and can miss a lower path.", "Fixed settings of the search for hops, unless a run says otherwise: BFGS relaxes the defect's forms to 0.015 eV/Å or for 150 steps, whichever comes first. Each hop is first relaxed halfway along, in up to 5 of the roomiest ways past the atoms in between. Only hops that may bear on a barrier, and a few more, get a band, by one of those ways. Another way gets one only if its middle lies below that band's top, so a lower way can be missed. A band starts with 5 to 9 images between its ends, and has springs of 1 eV/Å² and the improved tangent. FIRE moves it to 0.3 eV/Å or for 25 steps, and then, with its top image climbing and looser limits for the others, to 0.04 eV/Å or for 80 steps. A band that passes a resting place is split there. A top image that hasn't settled is then moved on its own, by BFGS. A hop is given up if its ends relax to other places, if over 0.12 eV/Å is left on its top image, or if an atom jumps over 2.2 Å between images. In a larger cell BFGS relaxes each form and saddle to 0.01 eV/Å or for 110 steps, with a saddle kept from moving along its unstable mode, or along its band if none is found. It counts as lost there if its fastest atom's distance to one of its 4 nearest neighbours changes by over 0.3 Å. Any band still running 120 minutes into the search is stopped, and so is any relaxation at 180 minutes.", "Fixed settings of the denser bands in PET-MAD: up to 12 hops that still have no saddle, and may decide the easiest path or the barrier that was asked for, get such bands from two starts, and keep the lower. Those have 7 to 35 images between their ends, whatever number the run has set, and springs of 5 eV/Å². FIRE moves them whole for up to 250 steps, and only then do their top images climb, by BFGS. They are given up 220 minutes into the search, and in this potential the search's other two limits on time are 180 minutes longer than usual.", "Fixed settings of DFT's correction of a hop: it takes up to 10 quasi-Newton steps, which start from the potential's force constants and move no atom over 0.2 Å. They end once the next is predicted to change the energy by under 0.02 eV, or 0.06 after the last that is allowed, and that change is added. A saddle whose first forces reach 0.15 eV/Å (rms) is also tested by a step off it, if any step is left. HSE06 takes its own such steps after the semilocal functional's, from that one's geometry and force constants wherever it has settled the cell.", "The remaining notes are on the crystal's structure and ground state.", "r²SCAN+rVV10 puts Cu's and Ag's filled d levels too high, so such a compound's gap is typically 0.6 to 1.1 eV too narrow, and can close."], "caution": "Some of these results are doubtful; see the notes after them.", "structure": {"cell": {"a": 5.972, "c": 11.287}, "sites": [["Ag", "2a", 0, 0, 0], ["Mg", "4d", 0, 0.5, 0.25], ["Al", "2b", 0, 0, 0.5], ["Se", "8i", 0.2305, 0.2305, 0.3775]], "relaxed_in": "r²SCAN+rVV10", "starting_structure": "a calculated one from the Alexandria database"}, "values": {"barrier_eV": 0.14, "path_crosses_the_crystal": "in the ab plane", "hops_calculated_in_DFT": [{"between": "form B and form D", "atoms_move_by_Å": [1.57, 1.34], "saddle_above_the_lowest_form_eV": 0.14}, {"between": "form B and form D", "atoms_move_by_Å": [3.28, 1.34], "saddle_above_the_lowest_form_eV": 0.15}, {"between": "form B and form C", "atoms_move_by_Å": [2.97, 2.27], "saddle_above_the_lowest_form_eV": 0.16}, {"between": "form A and form B", "atoms_move_by_Å": [2.97, 2.54], "saddle_above_the_lowest_form_eV": 0.16}], "energy_above_the_lowest_form_eV": {"form A": 0.0, "form B": 0.04, "form C": 0.1, "form D": 0.11}, "neighbours_of_the_ion_that_moves_farthest": {"at_the_limiting_saddle": "2 Se at 2.46 Å and 2 Mg at 3.13 Å", "nearest_other_atom_there": "Ag at 2.72 Å", "nearest_Se_there_had_they_not_moved": "2.14 Å"}, "size_correction_in_the_barrier_eV": -0.03, "by_the_learned_potential_alone": {"barrier_eV": 0.15, "energies_along_the_limiting_hop_without_size_correction_eV": [0.06, 0.1, 0.12, 0.19, 0.19, 0.17, 0.15], "limiting_hop_bows_by_Å": 0.0}}, "ground_state": {"method": "r²SCAN+rVV10", "program": "dft", "energy_above_hull_meV_per_atom": 10, "magnetic_order": "none"}, "notes_on_the_results": {"notes": ["As the potential relaxes it, without DFT, the interstitial can rest in several forms. Form A is at (0.50, 0.50, 0.28), with 4 Se at 2.65 to 2.69 Å, 4 Mg at 3.09 Å, 1 Al at 3.18 Å and 1 Ag at 2.75 Å. Form B, which is 0.04 eV higher, is at (0.00, 0.50, 0.00), with 4 Se at 2.65 Å, 2 Mg at 3.00 Å, 2 Al at 3.11 Å and 2 Ag at 2.91 Å. Form C, which is 0.12 eV higher, is at (0.29, 0.29, 0.63), with 2 Mg at 2.77 Å, 6 Se at 2.80 to 3.14 Å, 1 Al at 2.91 Å and 1 Ag at 2.66 Å. Form D, which is 0.11 eV higher, is a pair of Ag atoms 2.74 Å apart, in place of one on a site of Ag.", "For the lowest interstitial, the limiting saddle, the other forms and 1 of the other saddles, DFT's energy is that of a structure which the potential relaxed and DFT didn't, since DFT's forces on it were already small. The path that was followed crosses the crystal along a, or along a like direction in a separate row. With other hops, which only the potential followed here and puts no higher than the limiting one, a path crosses the crystal in the ab plane.", "For comparison, r²SCAN+rVV10 by the DFT code puts the limiting saddle 0.13 eV above the same form of the interstitial, with the same correction for the cell's size, where HSE06 has 0.14. r²SCAN+rVV10's forces were already small for the interstitial and the saddle, which it left as the potential had relaxed them.", "On the interstitial and the saddle as the potential had relaxed them, HSE06 found forces of 0.05 and 0.05 eV/Å (rms), for which the change from relaxing, under 0.02 eV, was only estimated.", "Of 22 candidate hops, the potential has a finished band for 14. The search dropped 8 of the 22 beforehand, for lying over about 5 eV halfway or for sliding to another resting place. With no correction for the cell's size, it has the limiting hop's top at 0.19 eV. The lowest hops that this calculation left to the potential are one from form C to form C, in which 2 atoms move together, by 2.27 and 2.27 Å, with its top at 0.17 eV; one from form A to form C, in which 2 atoms move together, by 2.54 and 2.27 Å, at 0.20 eV; one from form A to form C, of 2.08 Å along ⟨221⟩, at 0.20 eV.", "HSE06's barrier was sought only for the easiest path. In the semilocal functional, the easiest path takes 0.13 eV, and joining hops into one network in all three directions takes 0.62 eV, by a calculation that rests partly on structures which only the potential relaxed.", "In the supercell the potential has 0.19 eV for the saddle that limits its own easiest path, and on the same structures, with no atom moved, a second potential, PET-OMat, has 0.24 eV."]}, "run_times": {"this_property": ["HSE06 single point, 10 runs: from 12 s (8 atoms, 32 k-points) to 1.8 min (65 atoms, 1 k-point, charged cell) on 16 vCPUs (AMD EPYC), summing to 13 min.", "r²SCAN+rVV10 single point (8 atoms, 32 k-points): 6 s on 4 vCPUs (Intel Xeon 6975P-C).", "The learned potential PET-MAD, relaxations and nudged elastic bands for an interstitial's hops, then single points of the smaller cell in PET-OMat (65 atoms, at least 14 paths, minima and saddles relaxed again with 321 atoms): 24 min on 16 vCPUs (AMD EPYC).", "The learned potential PET-MAD, finite-difference Hessian to precondition DFT's steps, 8 runs (65 atoms): 48 to 69 s each on 4 vCPUs (AMD EPYC), summing to 7.8 min.", "r²SCAN+rVV10 single point, 9 runs (65 atoms, 1 k-point, charged cell): 37 to 45 s each on 4 vCPUs (AMD EPYC), summing to 6.1 min.", "Together these used 11 vCPU-hours."]}}